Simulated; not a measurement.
{"formula": "Y4Rh2Zn", "space_group": "P4/mmm", "property": "relaxed structure and formation energy", "method": {"name": "r²SCAN", "program": "dft", "known_error": "On alloys and other crystals with few anions or none in our tests, it missed measured formation enthalpies by 0.05 eV per atom and volumes by 1.5% on average. Its competing phases and elements may have used any of our builds. Put on one zero, their energies agreed within 0.13 meV per atom in nine of ten, but about one magnetic run in fifty ended in another state."}, "notes": ["A learned potential took the relaxation's first steps, and DFT finished it. No distortion of lower symmetry was looked for, except any that an order of spins or orbitals brings, so the crystal may be unstable against one.", "The hull is built from a list of measured and predicted phases of these elements, in the same method. Most of those were relaxed by a learned potential and then loosely by DFT, which in a few left the potential's cell as it was.", "In our tests the cohesive energies of 22 transition metals missed by 0.4 eV per atom on average, and a compound carries its elements' errors in proportion.", "The states at the Fermi level are averaged over about 0.1 eV.", "A label such as Rh1 counts that element's sites, in the structure's order.", "The formation energy is relative to hcp Y (ferromagnetic in r²SCAN, unlike the real metal; the moments lower that metal by about 40 meV per Y atom), fcc Rh and hcp Zn.", "Our list of phases has no other structure of this formula, so none was compared."], "values": {"formation_energy_eV_per_atom": -0.58, "energy_above_hull_meV_per_atom": 83, "cohesive_energy_eV_per_atom": 4.7, "band_gap_eV": 0.0, "states_at_fermi_level_per_eV_per_atom": 0.81, "unenhanced_sommerfeld_coefficient_mJ_per_K2_per_mol_of_atoms": 1.91, "density_g_per_cm3": 6.38, "volume_Å3_per_atom": 23.3, "magnetic_order": "none", "dimensions_of_bonding": 3, "is_polar": false, "nearest_neighbours_Å": {"Y–Rh": 2.97, "Y–Zn": 2.99}, "neighbours": {"Y": "4 Rh (2 at 2.97 and 2 at 2.99 Å), 2 Zn at 2.99 Å and 6 Y (1 at 3.42, 4 at 3.43 and 1 at 3.50 Å)", "Rh1": "8 Y at 2.97 Å and 2 Zn at 3.46 Å", "Rh2": "8 Y at 2.99 Å and 4 Zn at 3.43 Å", "Zn": "8 Y at 2.99 Å and 6 Rh (4 at 3.43 and 2 at 3.46 Å)"}, "lowest_mixture_of_other_formulas": [{"formula": "Y5Rh3", "space_group": "P4/ncc", "share_of_atoms": 0.727, "formation_energy_eV_per_atom": -0.737, "structure_is_by_analogy": true}, {"formula": "Y6RhZn5", "space_group": "Cmmm", "share_of_atoms": 0.156, "formation_energy_eV_per_atom": -0.479, "structure_is_from": "Alexandria"}, {"formula": "YZn2", "space_group": "Imma", "share_of_atoms": 0.117, "formation_energy_eV_per_atom": -0.453, "structure_is_by_analogy": true}], "energy_above_that_mixture_meV_per_atom": 83}, "structure": {"cell": {"a": 4.855, "c": 6.92}, "sites": [["Y", "4i", 0, 0.5, 0.2473], ["Rh", "1a", 0, 0, 0], ["Rh", "1d", 0.5, 0.5, 0.5], ["Zn", "1b", 0, 0, 0.5]], "relaxed_in": "r²SCAN", "before_relaxation": {"source": "a calculated one from the Alexandria database", "space_group": "P4/mmm", "cell": {"a": 4.878, "c": 6.956}, "sites": [["Y", "4i", 0, 0.5, 0.2469], ["Rh", "1a", 0, 0, 0], ["Rh", "1d", 0.5, 0.5, 0.5], ["Zn", "1b", 0, 0, 0.5]]}}, "notes_on_the_results": {"notes": ["No lower state came from starting with parallel or opposed spins."]}, "run_times": {"relaxation_and_ground_state": ["The learned potential PET-MAD, first guess at the structure, which DFT may not use (7 atoms): 12 s on 4 vCPUs (Intel Xeon).", "r²SCAN single point, 12 runs: from 6 s (7 atoms, 192 k-points, light settings) to 20 s (14 atoms, 100 k-points, spin-polarised, light settings) on 4 vCPUs (AMD EPYC), summing to 2.8 min.", "r²SCAN relaxation (7 atoms, 256 k-points, 4 steps): 10 s on 4 vCPUs (AMD EPYC).", "r²SCAN single point with band energies (7 atoms, 256 k-points, bands at 149 k-points): 16 s on 4 vCPUs (AMD EPYC).", "Together these used 14 vCPU-minutes."]}}